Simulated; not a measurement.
{"formula": "Cs2Li2P2Se6", "space_group": "C2/m", "property": "effective masses", "method": {"name": "r²SCAN+rVV10 without spin–orbit coupling or phonons, as the bare bands' conductivity masses, averaged over each edge's carriers at 300 K", "program": "The DFT code and BoltzTraP2 26.3.1", "known_error": "In our tests against HSE06 with spin–orbit coupling, r²SCAN's mean masses were 8% off for the electrons of 12 semiconductors and 13% off for the holes of nine, which were mostly too light."}, "notes": ["A carrier's mass is the harmonic mean over directions.", "The distance to the next band is the least at one k-point, among the states within 0.1 eV of the edge.", "Coordinates of k are in the reciprocal axes of the conventional cell.", "The remaining notes are on the crystal's structure and ground state.", "The gap in r²SCAN+rVV10 is typically 20 to 30% too narrow, by our tests."], "structure": {"cell": {"a": 13.009, "b": 7.549, "c": 7.357, "beta": 99.39}, "sites": [["Cs", "4i", 0.1587, 0, 0.3357], ["Li", "4g", 0, 0.3132, 0], ["P", "4i", 0.4804, 0, 0.3435], ["Se", "4i", 0.372, 0, 0.7644], ["Se", "8j", 0.1046, 0.2546, 0.7372]], "relaxed_in": "r²SCAN+rVV10", "starting_structure": "a calculated one from the Alexandria database"}, "values": {"electron_mass_mₑ": 0.57, "electron_masses_by_direction_mₑ": {"along b": 0.29, "along a": 0.56, "normal to the ab plane": 16}, "electron_density_of_states_mass_mₑ": 1.2, "effective_density_of_conduction_states_at_300_K_per_cm3": 3.2e+19, "conduction_bottom_at": "zone-boundary point k = (0, 0, 0.5)", "distance_to_the_next_conduction_band_eV": 0.36, "hole_mass_mₑ": 1.2, "hole_masses_by_direction_mₑ": {"along b": 0.56, "at 2° from [10−1]": 1.8, "at 25° from the normal to the ab plane": 4.5}, "hole_density_of_states_mass_mₑ": 1.6, "effective_density_of_valence_states_at_300_K_per_cm3": 5.1e+19, "valence_top_at": "Γ", "distance_to_the_next_valence_band_eV": 0.22}, "ground_state": {"method": "r²SCAN+rVV10", "program": "dft", "energy_above_hull_meV_per_atom": 23, "magnetic_order": "none"}, "run_times": {"this_property": ["r²SCAN+rVV10 single point with band energies, 6 runs (12 atoms, 3×3×3 k-mesh): from 7 s (bands at 53 k-points) to 27 s (bands at 320 k-points) on 16 vCPUs, summing to 1.7 min.", "BoltzTraP2, band interpolation and Boltzmann transport (12 atoms, 5 bands, 703 irreducible k-points): 29 s on 4 vCPUs (AMD EPYC).", "Together these used 29 vCPU-minutes."]}}